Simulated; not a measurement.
{"formula": "Y3MgPd2", "space_group": "P4/mmm", "property": "plasma frequency and Fermi velocity", "method": {"name": "r²SCAN", "program": "The DFT code and BoltzTraP2 26.3.1", "known_error": "In our tests on 28 metals, its plasma frequencies missed the measured ones by 13% in the median and were mostly too high, most of all in the magnets Fe and FeSn, at 1.7 and 2.6 times the measured."}, "notes": ["BoltzTraP2 interpolated the bands from 2280 irreducible k-points. The sums over the Fermi surface are at 300 K, without spin–orbit coupling. The plasma frequency is Drude's, unscreened. All electrons are taken to have one mean free path λ, which isn't calculated. Correlations that make electrons heavier are left out."], "values": {"plasma_frequency_eV": 4.46, "rms_fermi_velocity_1e5_m_per_s": 5.07, "resistivity_times_mean_free_path_1e-16_ohm_m2": 13.3, "lowest_plasma_frequency_eV": 3.6, "highest_plasma_frequency_eV": 4.84, "resistivity_times_mean_free_path_along_best_axis_1e-16_ohm_m2": 11.9, "resistivity_times_mean_free_path_along_worst_axis_1e-16_ohm_m2": 17.3}, "structure": {"cell": {"a": 3.552, "c": 11.21}, "sites": [["Y", "1a", 0, 0, 0], ["Y", "2g", 0, 0, 0.3032], ["Mg", "1d", 0.5, 0.5, 0.5], ["Pd", "2h", 0.5, 0.5, 0.1577]], "relaxed_in": "r²SCAN", "starting_structure": "a calculated one from the Alexandria database"}, "ground_state": {"method": "r²SCAN", "program": "dft", "energy_above_hull_meV_per_atom": 47, "magnetic_order": "none"}, "notes_on_the_results": {"notes": ["The plasma frequency is 4.84 eV in the ab plane and 3.60 along c, with a root mean square of 4.46. On their own k-mesh, these sums have 0.70 states per eV and atom at the Fermi level.", "The resistivity times λ is 11.9 × 10⁻¹⁶ Ω m² in the ab plane and 17.3 along c, with a harmonic mean of 13.3."]}, "run_times": {"this_property": ["r²SCAN single point with band energies, 2 runs (6 atoms, 324 k-points): 11 s (bands at 60 k-points) and 12 s (bands at 140 k-points) on 4 vCPUs (AMD EPYC).", "r²SCAN single point with band energies, 8 runs (6 atoms, 324 k-points): from 8 s (bands at 355 k-points) to 14 s (bands at 1,140 k-points) on 16 vCPUs (AMD EPYC), summing to 83 s.", "BoltzTraP2, band interpolation and Boltzmann transport, 5 runs (6 atoms, 6 bands): from 6 s (140 irreducible k-points) to 35 s (2,280 irreducible k-points) on 4 vCPUs (Intel Xeon), summing to 63 s.", "Together these used 28 vCPU-minutes."]}}